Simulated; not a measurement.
{"formula": "Cu2HgSiTe3S", "space_group": "Cm", "property": "surface energy and band edges", "of": {"face": "(0 1 0)", "termination": "CuTe, with HgSiTeS at 1.90 Å beneath it as cut"}, "method": {"name": "r²SCAN+rVV10 on a slab, with HSE06 for the band edges that are marked so", "program": "dft", "known_error": "In our tests on ten faces, ionisation energies were on average 0.4 eV off in HSE06 and 0.8 in r²SCAN, and up to 1.1 and 1.7 too low (MgO), and seven faces' affinities 0.3 and 0.4 eV off on average, and up to 0.9 and 1.2; the surface energy is untested."}, "notes": ["The cut breaks 8.4 Cu–Te (2.56 to 2.60 Å) and 4.2 Hg–Te (2.78 Å) bonds per nm², for the two new faces together.", "The slab is bare and stoichiometric. A learned potential (PET-OMat) chose its cut and starting positions, from which r²SCAN+rVV10 relaxed it, with its middle held. A reconstruction may have been missed.", "The values leave out spin–orbit coupling.", "The remaining notes are on the crystal's structure and ground state.", "r²SCAN+rVV10 puts Cu's and Ag's filled d levels too high, so such a compound's gap is typically 0.6 to 1.1 eV too narrow, and can close."], "caution": "Some of these results are doubtful; see the notes after them.", "structure": {"cell": {"a": 8.411, "b": 8.466, "c": 7.002, "beta": 125.91}, "sites": [["Cu", "4b", 0, 0.2233, 0], ["Hg", "2a", 0.5018, 0, 0.4775], ["Si", "2a", 0.0093, 0, 0.455], ["Te", "2a", 0.6353, 0, 0.1895], ["Te", "4b", 0.1296, 0.2261, 0.7465], ["S", "2a", 0.0992, 0, 0.2227]], "relaxed_in": "r²SCAN+rVV10", "starting_structure": "a calculated one from the Open Quantum Materials Database", "slab": {"atoms": 40, "thickness_A": 21.2, "surface_cell": {"a": 7.0, "b": 7.12, "gamma": 106.9}}}, "values": {"surface_energy_J_per_m2": 0.56, "ionisation_energy_eV": 5.11, "electron_affinity_eV": 4.88, "ionisation_energy_hse06_eV": 5.54, "electron_affinity_hse06_eV": 4.75, "gap_at_face_eV": 0.22, "tensile_surface_stress_averaged_over_directions_N_per_m": 0.1, "outer_atoms_move_out_from_slab_middle_A": {"Cu": -1.09, "Te": 0.22}}, "ground_state": {"method": "r²SCAN+rVV10", "program": "dft", "energy_above_hull_meV_per_atom": 45, "magnetic_order": "none"}, "notes_on_the_results": {"notes": ["Relaxing moves Cu atoms by up to 1.3 Å, so the values are of a face that has rearranged, and may no longer end as it was cut."]}, "run_times": {"this_property": ["The learned potential PET-OMat, first guess at the structure, which DFT may not use (8 atoms): 10 s on 4 vCPUs (Intel Xeon).", "The learned potential PET-OMat, screening and relaxations of candidate slabs, 4 runs (at most 128 atoms): from 43 s (1 face) to 4.3 min (13 faces) on 16 vCPUs (AMD EPYC), summing to 8.3 min.", "r²SCAN+rVV10 single point, 20 runs: from 15 s (16 atoms, 84 k-points) to 3.5 min (64 atoms, 40 k-points, cell with vacuum) on 16 vCPUs (AMD EPYC), summing to 26 min.", "r²SCAN+rVV10 single point, 8 runs: from 10 s (8 atoms, 128 k-points) to 3.7 min (48 atoms, 12 k-points, cell with vacuum) on 4 vCPUs, summing to 7.5 min.", "r²SCAN+rVV10 relaxation in a fixed cell (48 atoms, 8 k-points, cell with vacuum, 7 steps): 7 s on one H100 GPU.", "r²SCAN+rVV10 relaxation in a fixed cell, 4 runs (cell with vacuum): from 87 s (40 atoms, 16 k-points, 7 steps) to 2.9 min (64 atoms, 8 k-points, 7 steps) on 16 vCPUs (AMD EPYC), summing to 7.9 min.", "r²SCAN+rVV10 relaxation in a fixed cell (24 atoms, 16 k-points, cell with vacuum, 6 steps): 1.7 min on 4 vCPUs (Intel Xeon 6975P-C).", "r²SCAN+rVV10 single point with band energies, 3 runs (cell with vacuum): from 72 s (40 atoms, 16 k-points, bands at 20 k-points) to 2.4 min (64 atoms, 12 k-points, bands at 17 k-points) on 16 vCPUs (AMD EPYC), summing to 5.8 min.", "r²SCAN+rVV10 single point with band energies, 2 runs (8 atoms, bands at 1 k-point): 14 s (75 k-points) and 16 s (100 k-points) on 4 vCPUs (AMD EPYC).", "HSE06 single point with band energies, 2 runs (8 atoms, 75 k-points): 26 s (bands at 2 k-points) and 45 s (bands at 5 k-points) on 16 vCPUs (AMD EPYC).", "HSE06 single point (8 atoms, 75 k-points): 67 s on 16 vCPUs (AMD EPYC).", "HSE06 single point, 3 runs (cell with vacuum): from 88 s (24 atoms, 9 k-points) to 4.6 min (48 atoms, 6 k-points) on 16 vCPUs (AMD EPYC), summing to 11 min.", "Together these used 17 vCPU-hours and 7 s of an H100.", "These runs were for 6 cuts of its faces together."]}}